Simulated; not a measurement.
{"formula": "GaSnON", "space_group": "Pca2_1", "property": "effective masses", "method": {"name": "r²SCAN+rVV10 without spin–orbit coupling or phonons, as the bare bands' conductivity masses, averaged over each edge's carriers at 300 K", "program": "The DFT code and BoltzTraP2 26.3.1", "known_error": "In our tests against HSE06 with spin–orbit coupling, r²SCAN's mean masses were 8% off for the electrons of 12 semiconductors and 13% off for the holes of nine, which were mostly too light."}, "notes": ["The layers lie in the ac plane.", "A carrier's mass is the harmonic mean over directions.", "The distance to the next band is the least at one k-point, among the states within 0.1 eV of the edge.", "The remaining notes are on the crystal's structure and ground state.", "The gap in r²SCAN+rVV10 is typically 20 to 30% too narrow, by our tests."], "values": {"electron_mass_mₑ": 0.74, "electron_masses_by_direction_mₑ": {"along a": 0.43, "along b": 1.1, "along c": 1.2}, "electron_mass_within_layers_mₑ": 0.63, "electron_density_of_states_mass_mₑ": 0.89, "effective_density_of_conduction_states_at_300_K_per_cm3": 2.1e+19, "conduction_bottom_at": "Γ", "distance_to_the_next_conduction_band_eV": 0.23, "hole_mass_mₑ": 0.74, "hole_masses_by_direction_mₑ": {"along b": 0.3, "along a": 2.3, "along c": 2.9}, "hole_mass_within_layers_mₑ": 2.6, "hole_density_of_states_mass_mₑ": 1.2, "effective_density_of_valence_states_at_300_K_per_cm3": 3.5e+19, "valence_top_at": "Γ", "distance_to_the_next_valence_band_eV": 0.57}, "structure": {"cell": {"a": 5.531, "b": 8.757, "c": 5.156}, "sites": [["Ga", "4a", 0.0777, 0.0803, 0], ["Sn", "4a", 0.0429, 0.6787, 0.0132], ["O", "4a", 0.1057, 0.7534, 0.6279], ["N", "4a", 0.0955, 0.0962, 0.6267]], "relaxed_in": "r²SCAN+rVV10", "starting_structure": "a calculated one from the Open Quantum Materials Database"}, "ground_state": {"method": "r²SCAN+rVV10", "program": "dft", "energy_above_hull_meV_per_atom": 76, "magnetic_order": "none"}, "run_times": {"this_property": ["r²SCAN+rVV10 single point with band energies, 6 runs (16 atoms, 36 k-points): from 12 s (bands at 50 k-points) to 29 s (bands at 320 k-points) on 16 vCPUs (AMD EPYC), summing to 2.1 min.", "BoltzTraP2, band interpolation and Boltzmann transport (16 atoms, 6 bands, 776 irreducible k-points): 23 s on 4 vCPUs (AMD EPYC).", "Together these used 36 vCPU-minutes."]}}